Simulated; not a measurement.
{"formula": "Cd2ICl3", "space_group": "C2/m", "property": "electric field gradients and quadrupole couplings", "method": {"name": "r²SCAN+rVV10", "program": "dft", "known_error": "In our tests on 74 crystals, 83 quadrupole couplings of various elements lay typically 10% from the measured ones, and within 25% four times in five, though small ones can be far off."}, "notes": ["The gradients are for atoms at rest. Vzz is the tensor's principal value of largest size. A coupling is the size of eQVzz/h, for the isotope's tabulated quadrupole moment Q (Stone, IAEA, INDC(NDS)-0833, 2021). A site's number counts its element's sites in the structure's order.", "Spin–orbit coupling is left out, which can move the gradients at and beside I. In our tests it moved some heavy elements' by next to nothing, and Bi's in Bi₂Se₃ by over half.", "The remaining notes are on the crystal's structure and ground state.", "The gap of a halide in r²SCAN+rVV10 is typically 25 to 35% too narrow, by our tests."], "caution": "Some of these results are doubtful; see the notes after them.", "values": {"sites": {"Cd1": {"Vzz_1e21_V_per_m2": 1.44, "asymmetry": 0.58}, "Cd2": {"Vzz_1e21_V_per_m2": -4.09, "asymmetry": 0.77}, "I": {"Vzz_1e21_V_per_m2": -6.92, "asymmetry": 0.82, "isotope": "127I", "quadrupole_coupling_size_MHz": 115, "highest_NQR_line_MHz": 31.3}, "Cl1": {"Vzz_1e21_V_per_m2": -3.74, "asymmetry": 0.55, "Vzz_axis": "at 67° to its shortest bond (to Cd)", "isotope": "35Cl", "quadrupole_coupling_size_MHz": 7.4, "highest_NQR_line_MHz": 3.88}, "Cl2": {"Vzz_1e21_V_per_m2": 3.44, "asymmetry": 0.94, "Vzz_axis": "along b", "isotope": "35Cl", "quadrupole_coupling_size_MHz": 6.79, "highest_NQR_line_MHz": 3.86}, "Cl3": {"Vzz_1e21_V_per_m2": -3.86, "asymmetry": 0.1, "Vzz_axis": "at 61° to its shortest bond (to Cd)", "isotope": "35Cl", "quadrupole_coupling_size_MHz": 7.62, "highest_NQR_line_MHz": 3.82}}}, "structure": {"cell": {"a": 14.343, "b": 3.975, "c": 13.461, "beta": 118.24}, "sites": [["Cd", "4i", 0.249, 0, 0.376], ["Cd", "4i", 0.2505, 0, 0.875], ["I", "4i", 0.3961, 0, 0.7828], ["Cl", "4i", 0.1399, 0, 0.9816], ["Cl", "4i", 0.1391, 0, 0.492], ["Cl", "4i", 0.3606, 0, 0.2649]], "relaxed_in": "r²SCAN+rVV10", "starting_structure": "a calculated one from the Alexandria database"}, "ground_state": {"method": "r²SCAN+rVV10", "program": "dft", "energy_above_hull_meV_per_atom": 17, "magnetic_order": "none"}, "notes_on_the_results": {"notes": ["By Löwdin's projections, Cl1's p orbital along the axis of Vzz holds 1.92 electrons, and the two across it 1.88 each on average; Cl2's p orbital along the axis of Vzz holds 1.86 electrons, and the two across it 1.90 each on average; Cl3's p orbital along the axis of Vzz holds 1.92 electrons, and the two across it 1.87 each on average. These counts move charge from anions to cations, so they compare only between sites with like neighbours, and to about 0.03 electron. In our tests an imbalance of under 0.2 electron followed the gradient poorly.", "Where the asymmetry is near 1, Vzz's sign and axis say little."]}, "run_times": {"this_property": ["r²SCAN+rVV10 single point with electric field gradients (12 atoms, 135 k-points): 6 s on 16 vCPUs (AMD EPYC).", "r²SCAN+rVV10 single point (12 atoms, 135 k-points): 16 s on 16 vCPUs (Intel Xeon).", "Together these used 5.9 vCPU-minutes."]}}